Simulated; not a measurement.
{"formula": "Na2S", "space_group": "Pnma", "property": "band gap under pressure", "method": {"name": "r²SCAN, from cells of slightly less and more volume with the shape and atoms relaxed, at 0 K", "program": "dft", "known_error": "In our tests of r²SCAN on nine mostly stiff crystals without moments, the gap's dE/d ln V was on average 1.0 eV from the measured one and its dE/dP 7 meV per GPa, though a soft crystal's error per GPa can be many times that."}, "notes": ["The remaining notes are on the crystal's structure and ground state.", "A real form can lie above another if it is made at high pressure or temperature. DFT can also misrank two forms, as r²SCAN puts rutile above anatase, and hcp Co above bcc.", "The gap in r²SCAN is typically 20 to 30% too narrow, by our tests."], "structure": {"cell": {"a": 7.097, "b": 4.29, "c": 8.327}, "sites": [["Na", "4c", 0.0233, 0.25, 0.1688], ["Na", "4c", 0.1454, 0.25, 0.5723], ["S", "4c", 0.2536, 0.25, 0.8868]], "relaxed_in": "r²SCAN", "starting_structure": "a calculated one from the Materials Project"}, "values": {"gap_slope_with_pressure_meV_per_GPa": 112, "gap_slope_with_log_volume_eV": -3.47, "least_direct_gap_slope_with_log_volume_eV": -3.47, "hydrostatic_bulk_modulus_GPa": 30.9}, "measured": ["Measured on Na2S (antifluorite, Fm-3m): bulk modulus 49.4 GPa (isothermal, literature value used as model input).", "Measured on Na2S (antifluorite, Fm-3m): bulk modulus 49.4 GPa."], "ground_state": {"method": "r²SCAN", "program": "dft", "energy_above_hull_meV_per_atom": 35, "band_gap_eV": 2.9, "magnetic_order": "none"}, "notes_on_the_results": {"notes": ["With 2% less and more volume (steps of 0.02 in ln V), and the shape and atoms relaxed, the pressure changes by +0.65 and −0.59 GPa, which is a bulk modulus of 30.9 GPa. Each 1% of volume changes a by 0.38%, b by 0.35% and c by 0.26%.", "The r²SCAN gap changes by +71 meV when squeezed and by −68 meV when stretched, so dE/d ln V is −3.47 eV and dE/dP is 112.3 meV per GPa.", "The gap stays direct, so the least direct gap has nearly the same slope.", "The remaining notes are on the crystal's structure and ground state.", "The crystal lies 35 meV per atom above another structure of this formula, a measured one (COD 4344366) in space group Fm-3m."]}, "run_times": {"this_property": ["r²SCAN relaxation in a fixed cell, 6 runs (12 atoms, 168 k-points): from 6 s (1 step) to 10 s (3 steps) on 16 vCPUs (AMD EPYC), summing to 48 s.", "r²SCAN single point with band energies, 3 runs (12 atoms, bands at 40 k-points): from 9 s (32 k-points) to 13 s (54 k-points) on 4 vCPUs (AMD EPYC), summing to 32 s.", "Together these used 15 vCPU-minutes."]}}